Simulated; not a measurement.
{"film": "borosilicate glass with four B to 15 Si", "guest": "Cd", "method": "Plane-wave PAW DFT in our DFT code, at Γ, in fixed periodic cells with one added atom of the guest. Many starts were proposed by a learned potential, and r²SCAN found every structure here, with a cutoff of 330 eV, coarse grids and a held total spin. Energies are single points at those structures, with a free spin and the program's search for lower electronic states, in r²SCAN, r²SCAN+rVV10 and PBEsol at 570 eV, and in HSE06 and DD-PBE0 at 510 eV. (The cutoffs are smooth, and the program's warnings quote their upper ends, 10% higher.) Another method may prefer another site, spin or path than r²SCAN's. DD-PBE0 is PBE0 with 1/ε∞ of exact exchange, here 0.47. A full shell with a wide gap was tested for a magnetic state only in r²SCAN. There is no spin–orbit coupling, and no thermal or zero-point term. A cell's highest filled and lowest empty Kohn–Sham levels are given where they lie at the guest, shifted for its images, which can put them outside the gap.", "cells": "The film is modelled by 5 periodic cells, with no surface, which were chosen from 12 for a low energy and a wide gap. Each was built from chosen groups, with no dangling bond, by Wooten, Winer and Weaire's bond switching on our own rough springs, at a chosen 2.12 g/cm³, so its chemistry is assumed, and a deposited film has more defects. The learned potential PET-MAD-S 1.6 then relaxed each, with or without a brief anneal, and kept whichever of 40 or more local disturbances lowered it, and r²SCAN+rVV10 relaxed it to zero stress. This record uses 2 of them.", "check_against_measurements": "We found no measured energy of solution or charge level to check these against. Ten ions' bonds in silica, two silicate glasses and As₂Se₃ were a mean of 3.7% from those in X-ray absorption, and mostly too long, which missed our mark of 3%. The measured ions have compensating charges nearby, which these lack, and six are in a glass of another composition.", "known_errors": "Cells scatter by a median 0.14 eV, and in 10 trials another seed's first search moved the stablest energy by a mean of 0.15 eV (each about 6% of a typical one), and at worst by 0.65 eV. In cells four times as large, 9 energies at charge +1 moved by a mean of 0.02 eV (about 1%), 16 at +2 by 0.10 eV (2%), and 10 at higher charges by 0.25 eV (5%), and at worst by 0.53 eV. About a tenth of charged sites have a potential that is centred away from the guest, and can be further off. VASP's r²SCAN, at the same structures, differed from 21 energies of solution by a mean of 0.04 eV (1.5%). A search twice as hard found a site over 0.1 eV lower for 16 of 81 charges, and ended that much higher for 3. Real films have rarer and deeper sites, and other defects, than a few small cells do, and their density may differ.", "film_alone": {"atoms_in_a_cell": {"Si": 30, "B": 8, "O": 72}, "density_g_per_cm3": 2.11, "r²SCAN_permittivity_at_Γ_as_a_median_of_three_cells": {"static": 3.62, "optical": 2.11}, "gap_at_Γ_eV": {"r²SCAN": 6.36, "r²SCAN+rVV10": 6.22, "PBEsol": 5.68, "HSE06": 7.48, "DD-PBE0": 10.54}}, "definitions": "An energy of solution is that of moving one atom from its own crystal (hcp Cd, relaxed in each semilocal method on a dense mesh), or from the vacuum, to the lowest site found in a cell. Any electrons go to or from the middle of that method's gap. A real contact sets another Fermi level, and each eV higher adds the charge × 1 eV, so a negative energy needn't mean that the metal dissolves. A charge is the whole cell's, and needn't be the guest's oxidation state. Its images are corrected by Kumagai and Oba's scheme. Charges from 0 to +2 were tried. A learned potential relaxed over 100 starts in a cell, in its voids and its bonds, and at each charge r²SCAN relaxed the lowest few and some others. The guest replaces no atom, so a slow reaction with the film could end lower. A charge has values only if r²SCAN leaves no loose electron, hole or spin in the film in at least half of the cells, though the film's own bonds may take up or give a pair of electrons. A level under 0 or over the gap lies in a band. Two of the film's atoms count as bonded up to 0.33 Å over their covalent radii's sum, unless both are Si, Ge, B or P and they share two or more N, O or C neighbours. A bond is listed as broken or made only if their distance also changes by over 0.5 Å, and a metal's contacts with metals, Si or Ge aren't listed.", "stablest_charge_at_mid-gap": {"r²SCAN": "0", "r²SCAN+rVV10": "0", "PBEsol": "0", "HSE06": "0", "DD-PBE0": "0"}, "its_mean_energy_of_solution_eV": {"from_its_crystal": {"r²SCAN": 0.91, "r²SCAN+rVV10": 0.88, "PBEsol": 1.12}, "from_the_free_atom": {"r²SCAN": -0.16, "r²SCAN+rVV10": -0.45, "PBEsol": -0.07, "HSE06": 0.05, "DD-PBE0": 0.07}}, "mean_charge_levels_over_the_valence_edge_eV": {"r²SCAN": {"+2/+1": 1.45, "+1/0": 2.33}, "r²SCAN+rVV10": {"+2/+1": 1.47, "+1/0": 2.35}, "PBEsol": {"+2/+1": 1.24, "+1/0": 1.91}, "HSE06": {"+2/+1": 2.23, "+1/0": 3.08}, "DD-PBE0": {"+2/+1": 4.24, "+1/0": 5.17}}, "methods_agree_on": {"the_stablest_charge": true, "the_sign_from_its_crystal": true, "the_sign_from_the_free_atom": false}, "by_charge": {"0": {"mean_from_its_crystal_eV": {"r²SCAN": 0.91, "r²SCAN+rVV10": 0.88, "PBEsol": 1.12}, "mean_from_the_free_atom_eV": {"r²SCAN": -0.16, "r²SCAN+rVV10": -0.45, "PBEsol": -0.07, "HSE06": 0.05, "DD-PBE0": 0.07}, "r²SCAN_lowest_sites": {"cell 1": {"from_its_crystal_eV": 0.91, "film's_bonds_changed": "none", "neighbours_Å": "none (the nearest is O at 3.57)", "guest's_Bader_charge_e": 0.1, "cell's_moment_μB": 0, "highest_filled_level": {"over_the_film's_valence_edge_eV": 2.63, "share_on_the_guest": 0.81}, "atoms_within_3.6_Å_of_the_guest_xyz": "O -3.10 1.77 -0.09"}, "cell 2": {"from_its_crystal_eV": 0.9, "film's_bonds_changed": "none", "neighbours_Å": "none (the nearest is O at 3.49)", "guest's_Bader_charge_e": 0.09, "cell's_moment_μB": 0, "highest_filled_level": {"over_the_film's_valence_edge_eV": 2.42, "share_on_the_guest": 0.84}, "atoms_within_3.6_Å_of_the_guest_xyz": "O -0.50 -3.45 0.03"}}}, "+1": {"mean_from_its_crystal_eV": {"r²SCAN": 1.75, "r²SCAN+rVV10": 1.64, "PBEsol": 2.05}, "mean_from_the_free_atom_eV": {"r²SCAN": 0.68, "r²SCAN+rVV10": 0.31, "PBEsol": 0.86, "HSE06": 0.72, "DD-PBE0": 0.17}, "r²SCAN_lowest_sites": {"cell 1": {"from_its_crystal_eV": 1.88, "charge_correction_in_that_eV": 0.43, "film's_bonds_changed": "none", "neighbours_Å": "O 2.50, O 2.67", "guest's_Bader_charge_e": 0.86, "cell's_moment_μB": 1.0, "guest's_Hirshfeld_moment_μB": 0.7, "highest_filled_level": {"over_the_film's_valence_edge_eV": 1.09, "share_on_the_guest": 0.66}, "lowest_empty_level": {"over_the_film's_valence_edge_eV": 2.3, "share_on_the_guest": 0.65}, "atoms_within_3.6_Å_of_the_guest_xyz": "O 1.91 0.56 1.52; O -1.29 2.19 0.81; O 1.60 1.09 -2.03; O 0.39 -2.93 0.34; O -0.86 1.33 -2.70; O 2.47 -1.96 0.95; O -3.17 0.84 -0.50; Si 0.57 0.79 -3.25; Si -2.58 2.30 -0.19; Si 2.66 -0.81 2.06; B 1.75 -3.03 0.49"}, "cell 2": {"from_its_crystal_eV": 1.63, "charge_correction_in_that_eV": 0.42, "film's_bonds_changed": "none", "neighbours_Å": "O 2.52, O 2.54, O 2.69", "guest's_Bader_charge_e": 0.86, "cell's_moment_μB": 1.0, "guest's_Hirshfeld_moment_μB": 0.7, "highest_filled_level": {"over_the_film's_valence_edge_eV": 1.45, "share_on_the_guest": 0.66}, "lowest_empty_level": {"over_the_film's_valence_edge_eV": 2.71, "share_on_the_guest": 0.64}, "atoms_within_3.6_Å_of_the_guest_xyz": "O 0.53 -0.93 2.28; O -2.07 0.26 1.44; O -2.55 0.34 -0.79; O 0.32 -2.67 0.46; O 2.42 1.76 0.68; B -2.98 0.60 0.47; O 1.57 2.11 -1.83; Si 0.95 -2.49 1.94; B 1.16 -0.18 3.28; O 1.47 1.10 3.02; O 1.18 -1.67 -2.91; B -2.18 0.20 2.83"}}}, "+2": {"mean_from_its_crystal_eV": {"r²SCAN": 3.48, "r²SCAN+rVV10": 3.28, "PBEsol": 3.65}, "mean_from_the_free_atom_eV": {"r²SCAN": 2.41, "r²SCAN+rVV10": 1.95, "PBEsol": 2.46, "HSE06": 2.23, "DD-PBE0": 1.2}, "r²SCAN_lowest_sites": {"cell 1": {"from_its_crystal_eV": 3.65, "charge_correction_in_that_eV": 1.7, "film's_bonds_changed": "none", "neighbours_Å": "O 2.27, O 2.29, O 2.30, O 2.32, O 2.33, O 2.56, O 2.62", "guest's_Bader_charge_e": 1.42, "cell's_moment_μB": 0, "lowest_empty_level": {"over_the_film's_valence_edge_eV": 2.94, "share_on_the_guest": 0.41}, "atoms_within_3.6_Å_of_the_guest_xyz": "O 1.38 1.50 1.00; O 0.87 -2.05 -0.53; O -0.13 0.08 -2.29; O -1.03 -1.94 0.75; O -1.15 1.55 1.29; O 2.10 0.75 -1.26; O -2.30 -0.66 -1.07; B -0.10 -2.79 0.13; O -1.38 2.36 -0.89; Si 0.23 1.97 2.09; Si 1.49 0.05 -2.59; B -1.92 2.27 0.35; Si -2.59 -1.68 0.18; Si -1.74 -0.21 -2.56; Si 2.44 1.93 -0.19; B 1.68 -2.44 -1.63; O 1.94 -1.50 -2.57; O 0.40 1.06 3.39"}, "cell 2": {"from_its_crystal_eV": 3.32, "charge_correction_in_that_eV": 1.73, "film's_bonds_changed": "none", "neighbours_Å": "O 2.19, O 2.24, O 2.29, O 2.44, O 2.52, O 2.64", "guest's_Bader_charge_e": 1.44, "cell's_moment_μB": 0, "lowest_empty_level": {"over_the_film's_valence_edge_eV": 2.5, "share_on_the_guest": 0.46}, "atoms_within_3.6_Å_of_the_guest_xyz": "O -2.16 0.25 0.29; O 1.90 0.66 0.97; O 1.18 -1.60 -1.14; O -0.32 -2.27 0.85; O -1.35 0.07 -2.13; O 0.14 0.33 2.61; O -1.06 2.55 0.60; Si 0.91 -2.87 -0.12; Si -2.76 0.12 -1.29; Si -2.25 1.62 1.25; B 2.88 1.08 0.05; Si 1.77 0.31 2.59; O 3.01 0.31 -1.05; Si 2.60 -1.03 -1.85"}}}}, "doubts": ["Some of these results are doubtful; see the notes after them."], "notes_on_the_results": {"doubts": ["No lower charge than the stablest was tried."]}, "run_times": ["the guest's starting places, by geometry alone, 2 runs: 11 to 12 s each on 4 vCPUs (AMD EPYC 9755).", "relaxations with a learned potential, and not DFT, 12 runs (111 atoms): 5 to 25 s each on one shared H100.", "relaxations at each charge, in r²SCAN at the searches' cutoff, in our DFT code, 2 runs (111 atoms): 92 to 98 s each on one H100.", "single points in r²SCAN, then r²SCAN+rVV10, then PBEsol, with the search for lower states, in our DFT code, 8 runs (110 to 111 atoms): 58 to 232 s each on 8 vCPUs (AMD EPYC, AMD EPYC 9755).", "single points in HSE06, then DD-PBE0, with the search for lower states, in our DFT code, 2 runs (110 atoms): 16 to 19 s each on one H200.", "single points in HSE06, then DD-PBE0, with the search for lower states, in our DFT code, 6 runs (111 atoms): 15 to 27 s each on one H100.", "relaxations of the film with the guest taken out, in r²SCAN at the searches' cutoff, in our DFT code, 2 runs (110 atoms): 333 to 392 s each on 4 vCPUs (AMD EPYC 9755).", "the free atom in r²SCAN, in our DFT code (1 atoms): 21 s on 8 vCPUs (AMD EPYC).", "the free atom in r²SCAN+rVV10, in our DFT code (1 atoms): 33 s on 8 vCPUs (AMD EPYC).", "the free atom in PBEsol, in our DFT code (1 atoms): 8 s on 8 vCPUs (AMD EPYC).", "the free atom in HSE06, in our DFT code (1 atoms): 29 s on 8 vCPUs (AMD EPYC).", "the free atom in DD-PBE0, in our DFT code (1 atoms): 39 s on 8 vCPUs (AMD EPYC).", "the guest's own crystal, relaxed in r²SCAN, in our DFT code (2 atoms): 21 s on 8 vCPUs (AMD EPYC).", "the guest's own crystal, relaxed in r²SCAN+rVV10, in our DFT code (2 atoms): 26 s on 8 vCPUs (AMD EPYC).", "the guest's own crystal, relaxed in PBEsol, in our DFT code (2 atoms): 16 s on 8 vCPUs (AMD EPYC)."]}